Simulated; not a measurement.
{"formula": "Mg2NF", "space_group": "I4_1/amd", "property": "Seebeck coefficient against doping and temperature", "of": {"carriers": "electrons"}, "method": {"name": "Boltzmann equation at a constant relaxation time, on HSE06's bands with spin–orbit coupling, as our own script fitted them to its levels and r²SCAN's", "program": "The DFT code and BoltzTraP2 26.3.1"}, "notes": ["BoltzTraP2 interpolated the bands from 157 k-points that symmetry leaves distinct, and misses further points near the edges by about 1 meV.", "Each mass is that of one parabolic band with as many electrons and the same conductivity or Seebeck coefficient.", "The values without an axis are for grains of all orientations side by side.", "While one sign of carrier conducts, the coefficient depends on how the relaxation time changes with energy, and not on its length. The second set of values has scattering in proportion to the density of states, which in doped crystals missed measurements by more, nearly always falling short, and sometimes had the wrong sign.", "The highest power factor is sought among the dopings of 10¹⁷ to 10²¹ per cm³ that give the coefficient the carriers' own sign, and leave the Fermi level within 0.5 eV of the gap.", "Doping only moves the Fermi level in the static crystal's bands, which is crude at 10²¹ per cm³. Phonon drag and polarons are left out, and whether the crystal can be so doped or so heated isn't calculated.", "The remaining notes are on the crystal's structure and ground state.", "The gap in r²SCAN is typically 20 to 30% too narrow, by our tests."], "caution": "Some of these results are doubtful; see the notes after them.", "values": {"net_doping_per_cm3": [1e+18, 1e+19, 1e+20, 1e+21], "seebeck_coefficient_microvolt_per_K": {"300 K": [-343, -160, -44, null], "600 K": [-433, -240, -85, null], "900 K": [-487, -292, -120, null]}, "seebeck_coefficient_with_scattering_by_density_of_states_microvolt_per_K": {"300 K": [-295, -121, -26, null], "600 K": [-384, -194, -53, null], "900 K": [-436, -242, -80, null]}, "seebeck_coefficient_by_axis_microvolt_per_K": {"a": {"300 K": [-344, -160, -44, null], "600 K": [-433, -241, -85, null], "900 K": [-487, -292, -120, null]}, "c": {"300 K": [-343, -160, -44, null], "600 K": [-433, -240, -85, null], "900 K": [-486, -291, -119, null]}}, "conductivity_over_relaxation_time_1e18_per_ohm_m_s": {"300 K": [0.089, 0.88, 8.2, null], "600 K": [0.086, 0.86, 8.0, null], "900 K": [0.084, 0.83, 7.9, null]}, "conductivity_over_relaxation_time_by_axis_1e18_per_ohm_m_s": {"a": {"300 K": [0.088, 0.87, 8.1, null], "600 K": [0.085, 0.85, 8.0, null], "900 K": [0.083, 0.82, 7.8, null]}, "c": {"300 K": [0.092, 0.91, 8.3, null], "600 K": [0.089, 0.88, 8.2, null], "900 K": [0.086, 0.85, 8.0, null]}}, "fermi_level_above_the_conduction_band_bottom_eV": {"300 K": [-0.04, 0.04, 0.24, null], "600 K": [-0.13, 0.0, 0.23, null], "900 K": [-0.24, -0.06, 0.21, null]}, "conductivity_mass_in_electron_masses": {"300 K": [0.32, 0.32, 0.35, null], "600 K": [0.33, 0.33, 0.35, null], "900 K": [0.34, 0.34, 0.36, null]}, "seebeck_mass_in_electron_masses": {"300 K": [0.31, 0.31, 0.32, null], "600 K": [0.31, 0.31, 0.32, null], "900 K": [0.32, 0.32, 0.32, null]}, "highest_power_factor_over_relaxation_time_1e10_W_per_m_K2_s": {"300 K": 2.3, "600 K": 6.4, "900 K": 11}, "doping_at_that_power_factor_per_cm3": {"300 K": 2e+19, "600 K": 4e+19, "900 K": 8e+19}, "seebeck_coefficient_at_that_power_factor_microvolt_per_K": {"300 K": -131, "600 K": -136, "900 K": -134}, "gap_of_these_bands_eV": 3.6}, "structure": {"origin_choice": 2, "cell": {"a": 4.173, "c": 10.054}, "sites": [["Mg", "8e", 0, 0.25, 0.0874], ["N", "4a", 0, 0.75, 0.125], ["F", "4b", 0, 0.25, 0.375]], "relaxed_in": "r²SCAN", "starting_structure": "a calculated one from the Materials Project"}, "ground_state": {"method": "r²SCAN", "program": "dft", "energy_above_hull_meV_per_atom": 4, "magnetic_order": "none"}, "notes_on_the_results": {"notes": ["The bands are r²SCAN's, corrected by a fit to HSE06's own levels at 55 k-points. Near the edges the fit misses a point that is left out of it by about 1 meV, on average.", "The bands have a gap of 3.60 eV, against a gap of 2.91 eV in r²SCAN with spin–orbit coupling.", "Within 0.3 eV of their bottom, the conduction bands have minima at Γ (one valley).", "A null Seebeck coefficient at one doping is where the Fermi level would lie over 0.5 eV beyond the gap, which wasn't calculated."], "on_the_method": {"known_error": "In our only tests with gaps over 1 eV in r²SCAN, on three oxides and TiCoSb, whose gaps reach 2.2 eV, it fell short of all 14 measured coefficients, typically by a third."}}, "run_times": {"this_property": ["r²SCAN+SOC single point with band energies, 2 runs (8 atoms, 128 k-points): 7 s (bands at 60 k-points) and 10 s (bands at 102 k-points) on 16 vCPUs (AMD EPYC).", "r²SCAN+SOC single point with band energies, 3 runs (8 atoms, 128 k-points): from 8 s (bands at 12 k-points) to 9 s (bands at 10 k-points) on 4 vCPUs (AMD EPYC), summing to 26 s.", "Gaussian-process model of a hybrid's correction to the bands, 3 runs: 2 s each on 4 vCPUs (AMD EPYC), summing to 6 s.", "HSE06+SOC single point with band energies, 2 runs (8 atoms, 75 k-points, light settings): 37 s (bands at 24 k-points) and 38 s (bands at 19 k-points) on 16 vCPUs (AMD EPYC).", "BoltzTraP2, band interpolation and Boltzmann transport (8 atoms, 4 bands, 157 irreducible k-points): 8 s on 4 vCPUs (AMD EPYC).", "BoltzTraP2, band interpolation and search for valleys (8 atoms, 4 bands, 157 irreducible k-points): 5 s on 4 vCPUs (AMD EPYC).", "Together these used 28 vCPU-minutes."]}}